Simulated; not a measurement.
{"property": "core-level binding energies and their shifts (XPS)", "surface": "Ir(111), with a quarter layer of O in fcc hollows (2×2)", "species": "BuSH (butanethiol), adsorbed whole. Its S is bonded to 1 Ir of the surface. It donates 1 hydrogen bond.", "structure_from": "r²SCAN+rVV10 in our DFT code relaxed it, after a search with a learned potential. It's the lowest structure found in which the adsorbate stays whole, and its reactions, which may lead lower, weren't searched for. In that functional it lies at -2.05 eV from the clean slab and the free adsorbate.", "series": ["Core levels after adsorption of H2S and the thiols, RSH, on Ir(111), with a quarter layer of O in fcc hollows (2×2), changing the group R", "Core levels after adsorption of BuSH on metals with adsorbed O, changing the metal, with its usual cover of O"], "slab": "The slab was cut from the bulk crystal, with 4 atomic layers. The lowest 2 are held at the bulk's places. Here its cell has 64 Ir, 4 O, 4 C, S and 10 H in all, on 1.02 nm², which makes 0.98 of the added species per nm².", "definition": "A binding energy is the energy that takes one electron out of that atom's core shell, with the other electrons relaxed and the nuclei held, as in the main line of an X-ray photoelectron spectrum (XPS). It counts from the Fermi level. For a shift from a gas, the clean face's work function is added. A shift is this line less the other, so that a positive one is a higher binding energy. Its initial-state part is the change in the depth of the shell's Kohn–Sham level without a hole, and its final-state part is the rest, which is negative where the hole is better screened. Satellites, multiplets and vibrations are left out.", "method": "Plane-wave PAW DFT in VASP 6.6.1, in r²SCAN, RPBE and PBEsol, all on that one structure, with a cutoff of 450 eV, real-space projectors, Gaussian smearing of 0.15 eV, a shifted 3×3 mesh, and the Coulomb kernel cut off across the vacuum. The PAW files are Ir, O, C, S_GW and H. Each energy is the difference of two self-consistent total energies, with and without the hole (ΔSCF). The hole is spherical and has no spin, and the rest of the core is frozen. The runs have no spin. The electron goes to the Fermi level. Our own classical correction, for a charge and its mirror image with the calculated dipole, takes out the repulsion of the hole's periodic images. Charges are Bader's, from critic2, and count the hole's own. They're only a rough guide to a shift, since a hole makes its atom's basin swell, and the border between two atoms of one element moves easily. So a species' gain of Bader electrons overstates what the hole draws from the slab, most of all where its atom is bonded to the surface. A bond here is a distance within about 0.4 Å of the sum of two covalent radii.", "scale": "The calculation gives only differences, so each functional is made to match one measured line of each element, which no shift depends on: S 2p3/2 at 170.2 eV in H2S gas (as given by Jolly, 1980); C 1s at 290.84 eV in CH4 gas (as given by Wang and Chong, 2025); Ir 4f7/2 at 60.8 eV from the Fermi level in iridium (as given by the X-Ray Data Booklet).", "known_errors": "Our lab check was on faces of metals, clean and with atoms or small molecules. r²SCAN missed 19 measured shifts of the substrate's own top atoms by 0.07 eV on average, or 20% of their mean size (RPBE by 0.06 eV and PBEsol by 0.06 eV), and by 0.1 at most, and had the right sign in 15 of the 15 of 0.2 eV or more. It missed 34 binding energies by 0.20 eV on average, or 0.05% (RPBE by 0.26 eV and PBEsol by 0.27 eV), and by 0.7 at most. In a change of those from one species or surface to another it missed by 0.29 eV, or 23% of the changes' mean size. That met our own marks. It had no case like this one, with such a species on this sort of substrate, so these values' errors may be larger. On the molecules by which we chose the PAW files, r²SCAN's shifts differed on average from those of all-electron PySCF, whose whole core relaxes, by 0.29 eV for S (6%; 6 molecules; 0.05 eV in the final-state part alone) and 0.05 eV for C (1%; 10 molecules; 0.03 eV in the final-state part alone). No all-electron calculation has tested the frozen core of Ir. In tests on Al, Cu or Ru, a line moved by 0.02 eV on average and 0.07 at most with the holes twice as far apart, at the same coverage (6 holes, in PBEsol); by 0.01 eV on average and 0.02 at most with a finer k-mesh (6 holes, in PBEsol); by 0.04 eV on average and 0.14 at most with a cutoff of 600 eV and exact projectors (6 holes, in r²SCAN). At the top of a tall species the holes' distance moved one by 0.11 eV. No thicker slab of a metal was tested. No shift of a surface species from a free molecule was checked against measurements, and such a one also has the error of the face's vacuum level. The lines are for this coverage, and include the field of the species in the other cells. In three PBEsol tests outside metals, a quarter of the coverage moved a line by 0.14 to 0.37 eV, or 14 to 27% of the species' change to the vacuum level. A line also depends on its structure: bonds 0.02 Å shorter moved one molecule's Hf 4f by 0.22 eV.", "substrate": {"about": "Its own lines are of a hole in a supercell of 64 atoms of the bulk crystal, at the slab's calculated lattice. The scales' crystals have lattices of their own, so even a pure metal's line can differ a little from the one that sets its scale.", "binding_energy_eV": {"Ir 4f7/2": {"r²SCAN": 60.81, "RPBE": 60.81, "PBEsol": 60.81}}, "clean_face's_work_function_eV": {"r²SCAN": 5.71, "RPBE": 5.47, "PBEsol": 5.73}, "work_function_with_the_species_in_r²SCAN_eV": 4.63}, "lines": [{"line": "S 2p3/2", "atom": "S1", "which_is": "S in BuSH, bonded to H and C, and to Ir of the surface", "atoms_like_it_with_itself": 1, "bond_lengths_ang": {"H": [1.35], "C": [1.84], "surface Ir": [2.33]}, "hydrogen_bonds": ["donated to O, 2.22 Å from the H"], "height_over_the_clean_face's_outermost_heavy_atom_ang": 1.2, "binding_energy_eV": {"r²SCAN": 163.34, "RPBE": 163.39, "PBEsol": 163.36}, "shifts": [{"from": "free BuSH's S bonded to H and C", "eV": {"r²SCAN": 0.01, "RPBE": -0.16, "PBEsol": 0.01}, "initial-state_part_in_r²SCAN_eV": 2.87, "final-state_part_in_r²SCAN_eV": -2.86}], "in_r²SCAN": {"bader_charge_without_and_with_the_hole_e": [0.11, -0.08], "species'_gain_of_bader_electrons_with_the_hole": 0.63, "correction_for_the_hole's_images_already_included_eV": -0.03}}, {"line": "C 1s", "atom": "C2", "which_is": "C in BuSH, bonded to 2 H, C and S", "atoms_like_it_with_itself": 1, "bond_lengths_ang": {"H": [1.09, 1.09], "C": [1.52], "S": [1.84]}, "height_over_the_clean_face's_outermost_heavy_atom_ang": 2.2, "binding_energy_eV": {"r²SCAN": 284.67, "RPBE": 284.72, "PBEsol": 284.7}, "shifts": [{"from": "free BuSH's C bonded to 2 H, C and S", "eV": {"r²SCAN": -0.9, "RPBE": -1.02, "PBEsol": -0.89}, "initial-state_part_in_r²SCAN_eV": 1.36, "final-state_part_in_r²SCAN_eV": -2.26}], "in_r²SCAN": {"bader_charge_without_and_with_the_hole_e": [-0.1, -1.09], "species'_gain_of_bader_electrons_with_the_hole": 0.53, "correction_for_the_hole's_images_already_included_eV": -0.09}}, {"line": "C 1s", "atom": "C3", "which_is": "C in BuSH, bonded to 2 H and 2 C", "atoms_like_it_with_itself": 2, "bond_lengths_ang": {"H": [1.09, 1.1], "C": [1.52, 1.53]}, "height_over_the_clean_face's_outermost_heavy_atom_ang": 2.8, "doubt": "With a hole in every cell the work function is under 2 eV, so the species probably draws too many electrons. In one such test, putting the holes twice as far apart cut those by 30%, and the line by 0.11 eV.", "binding_energy_eV": {"r²SCAN": 284.38, "RPBE": 284.5, "PBEsol": 284.41}, "shifts": [{"from": "free BuSH's C bonded to 2 H and 2 C (the mean of 2 such atoms, at 290.67 eV in r²SCAN)", "eV": {"r²SCAN": -0.58, "RPBE": -0.65, "PBEsol": -0.59}, "initial-state_part_in_r²SCAN_eV": 0.9, "final-state_part_in_r²SCAN_eV": -1.48}], "in_r²SCAN": {"bader_charge_without_and_with_the_hole_e": [0.03, -1.06], "species'_gain_of_bader_electrons_with_the_hole": 0.31, "range_of_the_like_atoms'_initial-state_shifts_from_this_one_eV": [0.0, 0.26], "correction_for_the_hole's_images_already_included_eV": -0.27}}, {"line": "C 1s", "atom": "C4", "which_is": "C in BuSH, bonded to 3 H and C", "atoms_like_it_with_itself": 1, "bond_lengths_ang": {"H": [1.09, 1.09, 1.1], "C": [1.52]}, "height_over_the_clean_face's_outermost_heavy_atom_ang": 2.6, "binding_energy_eV": {"r²SCAN": 284.1, "RPBE": 284.22, "PBEsol": 284.08}, "shifts": [{"from": "free BuSH's C bonded to 3 H and C", "eV": {"r²SCAN": -0.83, "RPBE": -0.91, "PBEsol": -0.86}, "initial-state_part_in_r²SCAN_eV": 0.78, "final-state_part_in_r²SCAN_eV": -1.61}], "in_r²SCAN": {"bader_charge_without_and_with_the_hole_e": [0.0, -1.1], "species'_gain_of_bader_electrons_with_the_hole": 0.29, "correction_for_the_hole's_images_already_included_eV": -0.25}}, {"line": "Ir 4f7/2", "atom": "Ir5", "which_is": "surface Ir bonded to 9 Ir, and to S of the species", "atoms_like_it_with_itself": 1, "bond_lengths_ang": {"Ir": "2.72 to 2.78", "species S": [2.33]}, "height_over_the_clean_face's_outermost_heavy_atom_ang": -1.1, "binding_energy_eV": {"r²SCAN": 60.49, "RPBE": 60.49, "PBEsol": 60.5}, "shifts": [{"from": "the substrate's own line", "eV": {"r²SCAN": -0.32, "RPBE": -0.31, "PBEsol": -0.31}, "initial-state_part_in_r²SCAN_eV": -0.48, "final-state_part_in_r²SCAN_eV": 0.16}], "in_r²SCAN": {"bader_charge_without_and_with_the_hole_e": [0.0, -0.15], "correction_for_the_hole's_images_already_included_eV": 0.0}}], "agreement_of_the_functionals": {"shifts_whose_sign_they_agree_on": 4, "shifts_whose_sign_they_disagree_on": 0, "other_shifts_within_0.1_eV_of_zero_in_one_or_more": 1, "their_mean_span": "0.09 eV, or 17% of the shifts' mean size"}, "clean_face's_top_atoms'_binding_energies_in_r²SCAN_eV": ["Ir bonded to O and 9 Ir, 1.2 Å deep: 60.71", "Ir bonded to 9 Ir, 1.3 Å deep: 60.08", "Ir bonded to 12 Ir, 3.4 Å deep: 60.88"], "structure": {"about": "In Å, with z along the outward normal. The atoms with lines are numbered, and the rest of the species and the slab's nearest atoms follow.", "cell_ang": [[10.844, 0.0, 0.0], [-5.422, 9.391, 0.0], [0.0, 0.0, 22.0]], "atoms": ["S1 0.00 0.00 0.00", "C2 1.41 0.55 1.04", "C3 3.86 0.28 1.63", "C4 5.09 -0.59 1.45", "Ir5 0.29 0.09 -2.31", "C 2.61 -0.38 1.05", "H 4.97 -1.57 1.92", "H 5.29 -0.76 0.39", "H 5.98 -0.12 1.88", "H 4.01 1.24 1.13", "H 3.70 0.50 2.69", "H 2.84 -0.70 0.02", "H 2.37 -1.30 1.60", "H 1.67 1.53 0.65", "H 0.98 0.67 2.03", "H 0.15 -1.32 0.25", "O 0.28 -3.03 -1.16", "O 3.01 1.69 -1.20", "Ir 3.01 0.04 -2.41", "Ir 1.70 -2.23 -2.40", "Ir -1.13 -2.23 -2.40", "Ir 1.58 2.50 -2.40", "Ir -2.45 0.03 -2.39", "Ir -1.02 2.50 -2.39", "Ir 0.29 -1.46 -4.62", "Ir -1.06 0.88 -4.62", "Ir 1.63 0.88 -4.62", "O 5.71 -3.03 -1.17", "Ir -5.14 0.10 -2.46", "O -2.43 1.67 -1.19", "Ir 4.30 -2.22 -2.39"]}, "run_times": ["the ground state of a slab in VASP, in PBEsol and then RPBE and then r²SCAN (83 atoms): 2,049 s on 16 vCPUs (AMD EPYC).", "a core hole of a slab in VASP, in PBEsol and then RPBE and then r²SCAN, 5 runs (83 atoms): 1,978 to 2,569 s each on 16 vCPUs (AMD EPYC, Intel Xeon)."]}